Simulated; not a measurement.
{"series": "Ru adatoms at a close-packed step of metals' bcc (110) faces", "what_changes": "the substrate's metal", "about": "These values are gathered from the members' own records, and the series may have further members that aren't given here. A pair of members is compared in the methods that have both. The methods disagree on it if two put it in opposite orders, each by more than any stated margin, and it's otherwise too close to tell if one is within that margin. Signs are counted likewise. A percentage is null where the mean size is within the margin. Agreement between methods doesn't show that they're right.", "quantities": [{"quantity": "barrier for hopping along the step's foot, in eV", "methods_and_checks": ["Plane-wave PAW in the DFT code. Sites and paths were searched on a learned potential that was corrected to each member's first method, and were converged in every semilocal one, while any hybrid's values are single points. The steps lie only four to six rows apart, and wider terraces weren't tried. That, the slab's thinness and its k-mesh can each move a small value by a large part of itself. A barrier for hopping is the highest saddle on the lowest route that was found from the adatom's lowest site to a copy of it, less that site's energy. Against 5 measured barriers along steps, r²SCAN+rVV10's median error is 35% (0.27 eV), and against 10 measured Ehrlich–Schwoebel barriers it is 0.15 eV (120% of their mean size), with 0.68 eV the worst. PBEsol's are 39% and 136%, and RPBE's 30% and 98%. Always guessing the median measured value would err by 18% and 0.05 eV (44%), so both miss our marks. It was noticed afterwards that one measured descent probably counts from a trap at the step's brink. Counted so, r²SCAN+rVV10's median error falls to 0.10 eV (85%), which still misses. Real steps have kinks, at which descent can be easier."], "members": [{"member": "V(110)", "note": "Its own record lists a doubt.", "PBEsol": 0.349, "RPBE": 0.361}, {"member": "Nb(110)", "note": "Its own record lists a doubt, and the adatom is only metastable on the surface.", "PBEsol": 0.451, "r²SCAN+rVV10": 0.427, "RPBE": 0.425}, {"member": "Mo(110)", "note": "Its own record lists a doubt.", "r²SCAN+rVV10": 0.62, "PBEsol": 0.636, "RPBE": 0.58}, {"member": "Ta(110)", "note": "Its own record lists a doubt.", "PBEsol": 0.568, "r²SCAN+rVV10": 0.545, "RPBE": 0.526}, {"member": "W(110)", "note": "Its own record lists a doubt.", "r²SCAN+rVV10": 0.693, "PBEsol": 0.706, "RPBE": 0.65}]}, {"quantity": "Ehrlich–Schwoebel barrier, by a hop, in eV", "methods_and_checks": ["Plane-wave PAW in the DFT code. Sites and paths were searched on a learned potential that was corrected to each member's first method, and were converged in every semilocal one, while any hybrid's values are single points. The steps lie only four to six rows apart, and wider terraces weren't tried. That, the slab's thinness and its k-mesh can each move a small value by a large part of itself. An Ehrlich–Schwoebel barrier is the descent's saddle less that of the terrace's hop. Against 5 measured barriers along steps, r²SCAN+rVV10's median error is 35% (0.27 eV), and against 10 measured Ehrlich–Schwoebel barriers it is 0.15 eV (120% of their mean size), with 0.68 eV the worst. PBEsol's are 39% and 136%, and RPBE's 30% and 98%. Always guessing the median measured value would err by 18% and 0.05 eV (44%), so both miss our marks. It was noticed afterwards that one measured descent probably counts from a trap at the step's brink. Counted so, r²SCAN+rVV10's median error falls to 0.10 eV (85%), which still misses. Real steps have kinks, at which descent can be easier."], "members": [{"member": "V(110)", "note": "Its own record lists a doubt.", "PBEsol": 1.31, "r²SCAN+rVV10": 1.832, "RPBE": 1.358}, {"member": "Nb(110)", "note": "Its own record lists a doubt, and the adatom is only metastable on the surface.", "PBEsol": 1.052, "r²SCAN+rVV10": 1.104, "RPBE": 0.968}, {"member": "Mo(110)", "note": "Its own record lists a doubt.", "r²SCAN+rVV10": 0.937, "PBEsol": 0.97, "RPBE": 0.813}, {"member": "Ta(110)", "note": "Its own record lists a doubt."}, {"member": "W(110)", "note": "Its own record lists a doubt.", "r²SCAN+rVV10": 0.928, "PBEsol": 0.997, "RPBE": 0.822}]}, {"quantity": "Ehrlich–Schwoebel barrier, by exchange, in eV", "methods_and_checks": ["Plane-wave PAW in the DFT code. Sites and paths were searched on a learned potential that was corrected to each member's first method, and were converged in every semilocal one, while any hybrid's values are single points. The steps lie only four to six rows apart, and wider terraces weren't tried. That, the slab's thinness and its k-mesh can each move a small value by a large part of itself. An Ehrlich–Schwoebel barrier is the descent's saddle less that of the terrace's hop. Against 5 measured barriers along steps, r²SCAN+rVV10's median error is 35% (0.27 eV), and against 10 measured Ehrlich–Schwoebel barriers it is 0.15 eV (120% of their mean size), with 0.68 eV the worst. PBEsol's are 39% and 136%, and RPBE's 30% and 98%. Always guessing the median measured value would err by 18% and 0.05 eV (44%), so both miss our marks. It was noticed afterwards that one measured descent probably counts from a trap at the step's brink. Counted so, r²SCAN+rVV10's median error falls to 0.10 eV (85%), which still misses. Real steps have kinks, at which descent can be easier."], "members": [{"member": "V(110)", "note": "Its own record lists a doubt.", "PBEsol": 0.05, "r²SCAN+rVV10": 0.276, "RPBE": 0.171}, {"member": "Nb(110)", "note": "Its own record lists a doubt, and the adatom is only metastable on the surface.", "PBEsol": -0.089, "RPBE": 0.088}, {"member": "Mo(110)", "note": "Its own record lists a doubt.", "r²SCAN+rVV10": 0.585, "PBEsol": 0.499, "RPBE": 0.576}, {"member": "Ta(110)", "note": "Its own record lists a doubt."}, {"member": "W(110)", "note": "Its own record lists a doubt.", "r²SCAN+rVV10": 1.018, "PBEsol": 0.892, "RPBE": 0.965}]}, {"quantity": "energy at the step's foot, from the terrace, in eV", "methods_and_checks": ["Plane-wave PAW in the DFT code. Sites and paths were searched on a learned potential that was corrected to each member's first method, and were converged in every semilocal one, while any hybrid's values are single points. The steps lie only four to six rows apart, and wider terraces weren't tried. That, the slab's thinness and its k-mesh can each move a small value by a large part of itself. It is negative where the step's foot binds the adatom more strongly than the terrace does. It wasn't checked against measurements."], "members": [{"member": "V(110)", "note": "Its own record lists a doubt.", "r²SCAN+rVV10": -0.5, "RPBE": -0.537}, {"member": "Nb(110)", "note": "Its own record lists a doubt, and the adatom is only metastable on the surface.", "PBEsol": -0.835, "r²SCAN+rVV10": -0.763, "RPBE": -0.622}, {"member": "Mo(110)", "note": "Its own record lists a doubt.", "r²SCAN+rVV10": -0.272, "PBEsol": -0.336, "RPBE": -0.161}, {"member": "Ta(110)", "note": "Its own record lists a doubt."}, {"member": "W(110)", "note": "Its own record lists a doubt.", "r²SCAN+rVV10": -0.109, "PBEsol": -0.173, "RPBE": 0.004}]}, {"quantity": "adsorption energy at the step's foot, in eV", "methods_and_checks": ["Plane-wave PAW in the DFT code. Sites and paths were searched on a learned potential that was corrected to each member's first method, and were converged in every semilocal one, while any hybrid's values are single points. The steps lie only four to six rows apart, and wider terraces weren't tried. That, the slab's thinness and its k-mesh can each move a small value by a large part of itself. An adsorption energy is from the clean slab and the free atom, and is negative where the atom binds. Against 26 measured adsorption energies of metal atoms, nearly all on metals, r²SCAN+rVV10's median error is 26% (0.53 eV; always guessing the measured median gives 15%), and it binds too strongly in 21. That misses our mark of 10%."], "members": [{"member": "V(110)", "note": "Its own record lists a doubt.", "PBEsol": -8.33, "r²SCAN+rVV10": -7.1, "RPBE": -6.739}, {"member": "Nb(110)", "note": "Its own record lists a doubt, and the adatom is only metastable on the surface.", "PBEsol": -7.853, "r²SCAN+rVV10": -6.892, "RPBE": -6.335}, {"member": "Mo(110)", "note": "Its own record lists a doubt.", "r²SCAN+rVV10": -6.469, "PBEsol": -7.53, "RPBE": -5.925}, {"member": "Ta(110)", "note": "Its own record lists a doubt.", "PBEsol": -8.356, "r²SCAN+rVV10": -7.487, "RPBE": -6.842}, {"member": "W(110)", "note": "Its own record lists a doubt.", "r²SCAN+rVV10": -6.776, "PBEsol": -7.793, "RPBE": -6.198}], "agreement": {"margin": 0.02, "all methods": {"on_each_member's_sign": {"agree": 5, "disagree": 0}, "on_each_pair's_order": {"agree": 10, "disagree": 0}}, "r²SCAN+rVV10 against PBEsol": {"on_each_member's_sign": {"agree": 5, "disagree": 0}, "on_each_pair's_order": {"agree": 10, "disagree": 0}, "mean_difference": 1.03, "mean_absolute_difference_as_percent_of_the_mean_size": 12.9, "mean_absolute_difference_in_changes_between_members_as_percent_of_their_mean_size": 37.6}, "RPBE against PBEsol": {"on_each_member's_sign": {"agree": 5, "disagree": 0}, "on_each_pair's_order": {"agree": 10, "disagree": 0}, "mean_difference": 1.56, "mean_absolute_difference_as_percent_of_the_mean_size": 19.6, "mean_absolute_difference_in_changes_between_members_as_percent_of_their_mean_size": 11.8}}}]}